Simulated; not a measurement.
{"formula": "Y3SbO7", "space_group": "Cmcm", "property": "core-level binding energy in X-ray photoemission", "of": {"line": "Sb 3d5/2"}, "method": {"name": "HSE06 without the valence electrons' spin–orbit coupling, with a core electron taken out of one atom in a supercell of 88 atoms, and the valence electrons relaxed (ΔSCF)", "program": "dft", "known_error": "In our tests without moments, this calculation in HSE06 put 15 measured lines of elements past Ti too low by 0.4 to 2.8 eV, so only differences between one element's crystals should be set against measurements."}, "notes": ["The hole leaves the supercell charged. The DFT code adds 0.50 eV for its periodic images, with the electrons' permittivity of 3.9 that it gives in r²SCAN.", "Counted from the valence band's top, an energy tells as much of that top as of the atom's charge, and a spectrum that is counted from the Fermi level would lie higher.", "The energies are the calculation's own, with no measured line to set their scale. In the supercell, the DFT code's search for a lower state of the electrons was off. Satellites, vibrations and surfaces are left out.", "The remaining notes are on the crystal's structure and ground state.", "The gap in r²SCAN is typically 20 to 30% too narrow, by our tests."], "caution": "The crystal's structure or ground state is in some doubt; see the notes after the results.", "values": {"binding_energy_from_the_valence_band_top_eV": 525.06, "counted_from": "the valence band's top"}, "structure": {"cell": {"a": 7.422, "b": 10.495, "c": 7.462}, "sites": [["Y", "4a", 0, 0, 0], ["Y", "8g", 0.2343, 0.2656, 0.25], ["Sb", "4b", 0, 0.5, 0], ["O", "4c", 0, 0.1376, 0.25], ["O", "4c", 0, 0.4322, 0.25], ["O", "4c", 0, 0.8703, 0.25], ["O", "16h", 0.1959, 0.3755, 0.5299]], "relaxed_in": "r²SCAN", "starting_structure": "a calculated one from the Materials Project"}, "ground_state": {"method": "r²SCAN", "program": "dft", "energy_above_hull_meV_per_atom": 0, "magnetic_order": "none"}, "notes_on_the_results": {"notes": ["The same calculation in plain r²SCAN gives 528.33 eV. Part of that difference is the core's own, and alike in all of the element's crystals.", "The remaining notes are on the crystal's structure and ground state.", "Learned potentials relaxed some other structures of this formula and put them higher, and DFT didn't calculate them, so one may still be lower."]}, "run_times": {"this_property": ["HSE06 single point (22 atoms, 36 k-points): 24 s on 16 vCPUs (AMD EPYC).", "r²SCAN DFPT permittivity and Born charges with their ground state (22 atoms, 36 k-points, further k-points of its own for the field's response): 16 s on 16 vCPUs (Intel Xeon).", "pydefect, image-charge correction: 2 s on 4 vCPUs (AMD EPYC).", "HSE06 ΔSCF core-level binding energy from a ground state and a spin-polarised core-hole run (88 atoms, 9 k-points): 43 min on 32 vCPUs (AMD EPYC).", "r²SCAN single point (22 atoms, 36 k-points): 11 s on 4 vCPUs (AMD EPYC).", "r²SCAN ΔSCF core-level binding energy from a ground state and a spin-polarised core-hole run (88 atoms, 9 k-points): 77 s on 16 vCPUs (AMD EPYC).", "Together these used 23 vCPU-hours."]}}